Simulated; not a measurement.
{"material": "amorphous SiO₂/largely crystalline HfO₂ with an oxide layer of 75% Ga and 25% Eu", "family": "dipole layers between amorphous silica and largely crystalline hafnia", "design": {"dopant": "Eu", "codopant": "Ga", "share": 75}, "added_cations_1e14_per_cm2": {"Eu": 1.81, "Ga": 5.44}, "method": "Learned potentials made this structure. NEP89 quenched the two films, and PET-MAD relaxed them, and then, with every mass set to 25 u, melted the middle of the stack at 5000 K, held it at 3200 K for 4.5 ps, cooled it to 1400 K in 9 ps and then to 100 K, and relaxed it. r²SCAN in VASP at 420 eV (PAW, Γ point, dipole correction) then relaxed it for up to 12 steps, towards 0.12 eV/Å. Atoms tagged 0 stayed where the potentials put them, and those tagged 2 moved as one body. A threshold shift is the vacuum step of a blank, which is the same stack with a layer of HfO₂, less this stack's. The learned potential is poor for open 4f shells, so it melted Y in place of Eu, and only the DFT relaxation tells the two apart. There Eu is trivalent, with its 4f electrons held in the core, so their levels are left out of the gap. Our DFT code has no PAW file of Eu, Gd or Yb with 4f in the core, so VASP calculated these cells. The undoped ones are our DFT code's.", "check_against_measurements": {"summary": "This method missed its check against measured shifts twice. At first, against the stack with no layer, only three of La, Al, Y, Mg and Sc had the right sign, where four were asked. The blank was brought in after that, and Ti, Ta, Sr and three lanthanides were tried, the last with Y standing in for them in the melt. Differences between layers were then 0.32 V off (root mean square), where 0.25 was allowed and predicting no change gives 0.44. Against the blank, ten of the 11 shifts were too negative, and two of the three measured as positive weren't reproduced. The most negative shift was about twice the largest reported for it, and for the four new elements with negative measured shifts, differences were no better than predicting none. So the check supports a large change's direction, and not its size. Most measured doses are unknown, and two values are inferred from abstracts. The other elements, and the gap, thickness and energy, are unchecked.", "properties": {"threshold shift": {"bar": "missed, with differences between layers 0.32 V off, where 0.25 was allowed and predicting no change gives 0.44, and two of three measured positive shifts not reproduced", "least_change_taken_as_resolved": "0.75 V"}}}, "limits": "There is no silicon channel, gate metal or fixed charge, and the layer was put at the interface by hand. The potentials have no explicit long-range electrostatics. PET-MAD's energies favour large dipoles more than r²SCAN's do, so it probably exaggerates differences between layers. The slab's free faces can set its gap. The melt's height is fixed by an assumed volume for each oxide, which the added thickness mostly repeats.", "zero_of_the_shifts": "The blank only adds HfO₂ to HfO₂, which should shift nothing, yet its vacuum step lies 0.26 ± 0.05 V from that of the stack with no layer, for an unknown cause. So the zero of these shifts is unsure by about that much, and those from the blank were mostly more negative than the measured ones. This layer's mean shift is negative from the blank and positive from the stack with no layer, so the calculation doesn't show which way it moves a threshold.", "cells": 128, "threshold_shift_V": {"mean": -0.096, "standard_error": 0.076}, "added_thickness_angstrom": {"mean": 2.223, "standard_error": 0.022}, "slab_gap_r2SCAN_plus_HSE06_opening_eV": {"mean": 4.835, "standard_error": 0.056}, "energy_per_cation_from_crystalline_oxide_eV": {"mean": 0.142, "standard_error": 0.031}, "single_cells_shifts_V": [0.7, 0.32, 0.72, -0.28, -1.52, 1.51, 1.27, -0.41, 0.2, 0.43, -1.71, -0.15, -0.94, -2.46, 0.25, -0.16, -0.67, -0.07, 0.04, 1.45, -0.5, 0.52, 0.33, 0.28, 0.47, -0.26, -0.5, 0.13, 0.53, -0.16, -0.0, -1.06, -1.1, -0.08, -0.95, -0.19, 0.34, 0.94, 0.31, -0.44, -1.96, 0.21, 0.66, 0.18, -1.08, -0.46, -0.12, 0.25, -0.09, -1.36, 0.71, -0.4, -0.12, -1.44, -0.3, 0.48, 0.69, -0.25, 1.01, -0.32, -1.09, 1.16, 0.34, 0.76, -0.12, -0.89, -0.54, 0.04, -1.17, 0.53, 0.57, 1.03, 1.66, 0.83, -0.35, 0.1, 0.79, -0.76, 0.85, -0.06, -1.22, 1.0, -0.19, 0.08, 0.66, -0.06, -2.25, 0.09, -0.31, -1.28, -1.59, 0.58, -1.07, 1.92, 0.85, -0.99, 0.35, -0.17, -0.7, 0.05, -0.98, -1.17, -0.23, -0.0, 1.11, -0.47, -0.71, -0.3, 1.68, -0.37, -0.11, -0.93, -0.27, 0.47, -0.05, -1.98, -0.19, -1.72, 0.03, 0.09, 1.68, -0.19, 0.21, -1.26, 0.07, -0.98, 1.39, 0.05], "report": "Means over 128 cells, each ± its standard error. Learned potentials melted, quenched and relaxed them, and r²SCAN relaxed their middles further.\nThreshold shift from the blank: −0.10 ± 0.08 V. Single cells scatter by 0.86 V, with quartiles of −0.51, −0.08 and +0.47 V.\nThat is a dipole of −0.04 ± 0.03 D for each added cation, counted positive where the hafnia's side is positive.\nFrom the stack with no layer, the shift would be +0.17 ± 0.08 V. The check against measurements didn't settle which zero is better. The two zeros give opposite signs here.\nFormal ionic charges on the same atoms, with no electronic screening, would give −0.63 ± 0.27 V from the blank.\nNo measured shift was compared for Eu.\nNo measured shift was compared for Ga.\nEu: effective coordination number 5.2, with Eu–O bonds of 2.31 Å. Of its oxygens, 39% also bind Si and 57% Hf. Its depths have a standard deviation of 1.7 Å.\nGa: effective coordination number 4.1, with Ga–O bonds of 1.88 Å. Of its oxygens, 38% also bind Si and 58% Hf. Its depths have a standard deviation of 1.9 Å.\nAgainst the stack with no layer, Si–O–Si bridges change by −2.2 ± 0.2 a cell, and oxygens on just one Si by +4.4 ± 0.4. Against the blank, whose HfO₂ itself opens about two bridges, they change by −0.1 ± 0.2 and +0.3 ± 0.4.\nThickness added to the stack with no layer: +2.22 ± 0.02 Å. The melt was held 2.23 Å taller, by an assumed 30.7 Å³ for each added cation with its oxygen, so this thickness mostly repeats an input.\nGap of the whole slab: 4.83 ± 0.06 eV, against 5.09 in the blank. It is r²SCAN's mean of 3.71 eV, plus the 1.13 eV that HSE06 adds in 4 of the cells.\nIn r²SCAN the highest filled state lies 93% on O, with 29% in the two unmelted outer layers. In r²SCAN the lowest empty state lies 41% on Hf, 31% on O, 21% on Ga, with 33% in the two unmelted outer layers. A state's shares are of its weight inside VASP's PAW spheres, and another division would give other shares.\nEnergy to take in a cation from Eu₂O₃ (space group 206, relaxed in r²SCAN in VASP) and Ga₂O₃ (space group 12, relaxed in r²SCAN in VASP): +0.14 ± 0.03 eV. It includes what the fast quench leaves in the glass.\nThe learned potential is poor for open 4f shells, so it melted Y in place of Eu, and only the DFT relaxation tells the two apart. The undoped ones are our DFT code's.\nr²SCAN's root mean square force on the melted atoms was 0.31 eV/Å before it relaxed them. The largest force left in a cell has a median of 0.14 eV/Å, and is at most 1.23.", "run_times": ["melt and quench of 2 cells with the learned potential PET-MAD, 64 runs (164 atoms): 3,142 to 5,667 s each on 4 vCPUs (AMD EPYC).", "r²SCAN relaxation in VASP, 128 runs (164 atoms): 1,102 to 7,473 s each on 16 vCPUs (AMD EPYC, Intel Xeon).", "HSE06 single point in VASP, 4 runs (164 atoms): 1,458 to 1,995 s each on 16 vCPUs (AMD EPYC, Intel Xeon)."]}